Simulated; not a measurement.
{"formula": "CuAuGa2Se4", "space_group": "I-42m", "property": "band gap", "method": {"name": "HSE06, without phonons or spin–orbit coupling, but for the values that name the coupling", "program": "dft", "known_error": "In our tests on 80 compounds of Cu or Ag, HSE06 missed the measured gap by 0.35 eV on average, and was usually too narrow."}, "notes": ["The change that spin–orbit coupling makes to the gap is from HSE06 made self-consistent with it.", "The remaining notes are on the crystal's structure and ground state.", "r²SCAN puts Cu's and Ag's filled d levels too high, so such a compound's gap is typically 0.6 to 1.1 eV too narrow, and can close."], "caution": "Some of these results are doubtful; see the notes after them.", "structure": {"cell": {"a": 5.638, "c": 11.652}, "sites": [["Cu", "2a", 0, 0, 0], ["Au", "2b", 0, 0, 0.5], ["Ga", "4d", 0, 0.5, 0.25], ["Se", "8i", 0.2357, 0.2357, 0.1278]], "relaxed_in": "r²SCAN", "starting_structure": "a calculated one from the Alexandria database"}, "values": {"band_gap_eV": 0.43, "gap_type": "direct", "valence_top_at": "Γ", "conduction_bottom_at": "Γ", "least_direct_gap_eV": 0.43, "band_gap_with_spin_orbit_eV": 0.37, "least_direct_gap_with_spin_orbit_eV": 0.37}, "ground_state": {"method": "r²SCAN", "program": "dft", "energy_above_hull_meV_per_atom": 68, "band_gap_eV": 0.0, "band_gap_with_spin_orbit_eV": 0.0, "magnetic_order": "none"}, "notes_on_the_results": {"notes": ["In so narrow a gap the coupling may have inverted the bands, which this calculation doesn't check."]}, "run_times": {"this_property": ["HSE06 single point with band energies, 2 runs (8 atoms, 75 k-points, bands at 3 k-points): 18 to 24 s each on 16 vCPUs (AMD EPYC).", "HSE06 single point (8 atoms, 75 k-points): 17 s on 16 vCPUs (AMD EPYC).", "HSE06+SOC single point with band energies, 5 runs (8 atoms, 75 k-points): from 83 s (bands at 1 k-point) to 2.5 min (bands at 15 k-points) on 32 vCPUs (AMD EPYC), summing to 9.8 min.", "Together these used 5.5 vCPU-hours."]}}